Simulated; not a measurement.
{"formula": "Li2CeNpS4", "space_group": "P2/m", "property": "effective masses", "method": {"name": "r²SCAN without spin–orbit coupling or phonons, as the bare bands' conductivity masses, averaged over each edge's carriers at 300 K", "program": "The DFT code and BoltzTraP2 26.3.1"}, "notes": ["A carrier's mass is the harmonic mean over directions.", "The distance to the next band is the least at one k-point, among the states within 0.1 eV of the edge.", "The moments are held in their order, which a real crystal may have lost at 300 K. Another order, even of nearly the same energy, can halve or double a heavy mass.", "Values are capped at 50 mₑ. A heavier mass is only rough, and the interpolation's noise can make it far too light.", "In reality an actinide's 5f bands are much changed by spin–orbit coupling and by correlation, which are left out, so the figures for any edge that is made of them are only a rough guide.", "The remaining notes are on the crystal's structure and ground state.", "r²SCAN leaves the 4f electron of trivalent Ce at the Fermi level, which can make an insulator a metal. A partly filled 4f shell has several states in r²SCAN, and a calculation can end in one that is up to 0.1 eV per atom above the lowest.", "A partly filled 5f shell has several states in r²SCAN, and a calculation can end in one that is up to 0.1 eV per atom above the lowest, with another gap and another ranking of the magnetic orders.", "The ground state's moments on neptunium are the spins alone, without the orbital moments that spin–orbit coupling brings. The real moments on neptunium, and their order, may be quite different, or they may vanish.", "r²SCAN puts the filled 5f levels of neptunium too high and the empty ones too low, so the real gap may be much wider than r²SCAN's.", "r²SCAN can choose the wrong magnetic order, or give one to a crystal that really has none."], "caution": "Some of these results are doubtful; see the notes after them.", "values": {"electron_mass_mₑ": 0.75, "electron_masses_by_direction_mₑ": {"at 5° from [10−1]": 0.68, "along [101]": 0.75, "along b": 0.82}, "electron_density_of_states_mass_mₑ": 0.95, "effective_density_of_conduction_states_at_300_K_per_cm3": 2.3e+19, "distance_to_the_next_conduction_band_of_its_spin_eV": 0.04, "hole_mass_mₑ": "over 50", "hole_masses_by_direction_mₑ": {"along b": 19, "at 4° from a": "over 50", "at 4° from the normal to the ab plane": "over 50"}, "hole_density_of_states_mass_mₑ": 16, "effective_density_of_valence_states_at_300_K_per_cm3": 1.5e+21, "distance_to_the_next_valence_band_of_its_spin_eV": 0.19}, "structure": {"cell": {"a": 6.624, "b": 4.069, "c": 7.046, "beta": 110.7}, "sites": [["Li", "1a", 0, 0, 0], ["Li", "1f", 0, 0.5, 0.5], ["Ce", "1e", 0.5, 0.5, 0], ["Np", "1g", 0.5, 0, 0.5], ["S", "2m", 0.2438, 0, 0.7448], ["S", "2n", 0.2457, 0.5, 0.2521]], "relaxed_in": "r²SCAN", "starting_structure": "a calculated one from the Alexandria database"}, "ground_state": {"method": "r²SCAN", "program": "dft", "energy_above_hull_meV_per_atom": 37, "magnetic_order": "antiferromagnetic"}, "notes_on_the_results": {"notes": ["Holes: 19.3 mₑ along b, 240 at 4° from a and 1300 at 4° from the normal to the ab plane, with a harmonic mean of 53. Their density-of-states mass, with all bands and valleys, is 15.5 mₑ. At the edge's own wavevector, the next band of its spin lies 0.53 eV lower. Among the states within 0.1 eV of the edge, that vertical distance falls to about 0.19 eV.", "The gap of these bands, 0.58 eV, is well under HSE06's, 1.42, so their edges may be other states than the real ones, or have other shapes.", "The conduction band may be cerium's 4f, which r²SCAN misplaces.", "The magnetic cell is twice as large as the crystal's primitive cell. That folds the bands, so the next band can be the same one, brought from another wavevector."], "on_the_method": {"known_error": "We have no test on magnets or on bands as narrow as its holes', whose masses depend strongly on the functional, and whose real carriers often hop as small polarons."}}, "run_times": {"this_property": ["r²SCAN single point with band energies, 5 runs (16 atoms, 120 k-points, spin-polarised): from 4.1 min (bands at 175 k-points) to 5.5 min (bands at 257 k-points) on 16 vCPUs (Intel Xeon), summing to 24 min.", "BoltzTraP2, band interpolation and Boltzmann transport (16 atoms, 12 bands, 440 irreducible k-points): 7 s on 4 vCPUs (AMD EPYC).", "Together these used 6.4 vCPU-hours."]}}